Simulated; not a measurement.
{"formula": "Nb4Mo3Ru", "space_group": "Pmmm", "property": "relaxed structure and formation energy", "method": {"name": "r²SCAN", "program": "dft", "known_error": "On alloys and other crystals with few anions or none in our tests, it missed measured formation enthalpies by 0.05 eV per atom and volumes by 1.5% on average. Its competing phases and elements may have used any of our builds. Put on one zero, their energies agreed within 0.13 meV per atom in nine of ten, but about one magnetic run in fifty ended in another state."}, "notes": ["A learned potential took the relaxation's first steps, and DFT finished it. No distortion of lower symmetry was looked for, except any that an order of spins or orbitals brings, so the crystal may be unstable against one.", "The hull is built from a list of measured and predicted phases of these elements, in the same method. Most of those were relaxed by a learned potential and then loosely by DFT, which in a few left the potential's cell as it was.", "In our tests the cohesive energies of 22 transition metals missed by 0.4 eV per atom on average, and a compound carries its elements' errors in proportion.", "The states at the Fermi level are averaged over about 0.1 eV.", "A label such as Nb1 counts that element's sites, in the structure's order.", "The formation energy is relative to bcc Nb, bcc Mo and hcp Ru.", "Our list of phases has no other structure of this formula, so none was compared."], "structure": {"cell": {"a": 3.199, "b": 4.533, "c": 9.083}, "sites": [["Nb", "1a", 0, 0, 0], ["Nb", "1c", 0, 0, 0.5], ["Nb", "2r", 0, 0.5, 0.2515], ["Mo", "1f", 0.5, 0.5, 0], ["Mo", "2s", 0.5, 0, 0.2542], ["Ru", "1h", 0.5, 0.5, 0.5]], "relaxed_in": "r²SCAN", "before_relaxation": {"source": "a calculated one from the Alexandria database", "space_group": "Pmmm", "cell": {"a": 3.21, "b": 4.564, "c": 9.113}, "sites": [["Nb", "1a", 0, 0, 0], ["Nb", "1c", 0, 0, 0.5], ["Nb", "2r", 0, 0.5, 0.2507], ["Mo", "1f", 0.5, 0.5, 0], ["Mo", "2s", 0.5, 0, 0.2536], ["Ru", "1h", 0.5, 0.5, 0.5]]}}, "values": {"formation_energy_eV_per_atom": -0.211, "energy_above_hull_meV_per_atom": 3, "cohesive_energy_eV_per_atom": 6.33, "band_gap_eV": 0.0, "states_at_fermi_level_per_eV_per_atom": 0.54, "unenhanced_sommerfeld_coefficient_mJ_per_K2_per_mol_of_atoms": 1.26, "density_g_per_cm3": 9.59, "volume_Å3_per_atom": 16.46, "magnetic_order": "none", "dimensions_of_bonding": 3, "is_polar": false, "nearest_neighbours_Å": {"Nb–Mo": 2.75, "Nb–Ru": 2.77}, "neighbours": {"Nb1": "8 Mo (4 at 2.77 and 4 at 2.81 Å) and 6 Nb (2 at 3.20 and 4 at 3.22 Å)", "Nb2": "4 Mo at 2.75 Å, 4 Ru at 2.77 Å and 6 Nb at 3.20 Å", "Nb3": "2 Ru at 2.77 Å, 6 Mo (4 at 2.77 and 2 at 2.79 Å) and 6 Nb (4 at 3.20 and 2 at 3.22 Å)", "Mo1": "8 Nb (4 at 2.77 and 4 at 2.79 Å) and 6 Mo (2 at 3.20 and 4 at 3.24 Å)", "Mo2": "8 Nb (2 at 2.75, 4 at 2.77 and 2 at 2.81 Å), 2 Ru at 3.18 Å and 4 Mo (2 at 3.20 and 2 at 3.24 Å)", "Ru": "8 Nb at 2.77 Å, 4 Mo at 3.18 Å and 2 Ru at 3.20 Å"}, "lowest_mixture_of_other_formulas": [{"formula": "Nb6Mo5Ru", "space_group": "Immm", "share_of_atoms": 0.75, "formation_energy_eV_per_atom": -0.19, "structure_is_from": "Alexandria"}, {"formula": "Nb2MoRu", "space_group": "Fm-3m", "share_of_atoms": 0.25, "formation_energy_eV_per_atom": -0.284, "structure_is_from": "the Materials Project"}], "energy_above_that_mixture_meV_per_atom": 3}, "notes_on_the_results": {"notes": ["The relaxed crystal is itself among the listed phases, one from Alexandria.", "No lower state came from starting with parallel or opposed spins."]}, "run_times": {"relaxation_and_ground_state": ["The learned potential PET-MAD, first guess at the structure, which DFT may not use (8 atoms): 13 s on 4 vCPUs (AMD EPYC).", "r²SCAN single point, 10 runs (8 atoms): from 9 s (240 k-points, light settings) to 24 s (240 k-points, spin-polarised, light settings) on 4 vCPUs (AMD EPYC), summing to 2.5 min.", "r²SCAN single point, 4 runs (16 atoms, spin-polarised, light settings): from 11 s to 13 s (both of those: 120 k-points) on 16 vCPUs (AMD EPYC), summing to 47 s.", "r²SCAN relaxation, 2 runs (8 atoms, 5 steps): 9 s (288 k-points) and 13 s (640 k-points) on 16 vCPUs (AMD EPYC).", "r²SCAN single point with band energies (8 atoms, 324 k-points, bands at 294 k-points): 8 s on 16 vCPUs (AMD EPYC).", "Together these used 31 vCPU-minutes."]}}